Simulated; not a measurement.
{"formula": "Ba3GeSe4", "space_group": "Pmn2_1", "property": "relaxed structure and formation energy", "method": {"name": "r²SCAN+rVV10", "program": "dft"}, "notes": ["A learned potential took the relaxation's first steps, and DFT finished it. No distortion of lower symmetry was looked for, except any that an order of spins or orbitals brings, so the crystal may be unstable against one.", "The hull is built from a list of measured and predicted phases of these elements, in the same method. Most of those were relaxed by a learned potential and then loosely by DFT, which in a few left the potential's cell as it was.", "A label such as Ba1 counts that element's sites, in the structure's order.", "The formation energy is relative to bcc Ba, diamond Ge and trigonal Se.", "Our list of phases has no other structure of this formula, so none was compared.", "The gap in r²SCAN+rVV10 is typically 20 to 30% too narrow, by our tests."], "values": {"formation_energy_eV_per_atom": -1.81, "energy_above_hull_meV_per_atom": 90, "cohesive_energy_eV_per_atom": 4.5, "band_gap_eV": 2.26, "gap_is_direct": true, "least_direct_gap_eV": 2.26, "density_g_per_cm3": 4.86, "volume_Å3_per_atom": 34.19, "magnetic_order": "none", "dimensions_of_bonding": 3, "is_polar": true, "nearest_neighbours_Å": {"Ge–Se": 2.52, "Ba–Se": 3.25}, "neighbours": {"Ba1": "6 Se at 3.27 to 3.33 Å [BaSe₆ octahedron, angles 73 to 107°]", "Ba2": "6 Se (3 at 3.25, 1 at 3.26 and 2 at 3.27 Å) [BaSe₆ octahedron, angles 79 to 98°]", "Ge": "4 Se (2 at 2.52 and 2 at 3.15 Å, the nearest two 101° apart) [GeSe₄, with angles of 94, 101 and 168°]", "Se1": "1 Ge at 2.52 Å and 4 Ba (2 at 3.25, 1 at 3.28 and 1 at 3.32 Å)", "Se2": "1 Ge at 2.52 Å and 4 Ba (2 at 3.25, 1 at 3.27 and 1 at 3.33 Å)", "Se3": "1 Ge at 3.15 Å and 5 Ba at 3.25 to 3.29 Å"}, "lowest_mixture_of_other_formulas": [{"formula": "BaSe", "space_group": "Fm-3m", "share_of_atoms": 0.5, "formation_energy_eV_per_atom": -2.395, "structure_is_from": "the Materials Project"}, {"formula": "Ba2GeSe4", "space_group": "P2_1/m", "share_of_atoms": 0.438, "formation_energy_eV_per_atom": -1.604, "structure_is_from": "the Materials Project"}, {"formula": "Ge", "share_of_atoms": 0.062}], "energy_above_that_mixture_meV_per_atom": 90}, "structure": {"cell": {"a": 12.84, "b": 6.528, "c": 6.527}, "sites": [["Ba", "2a", 0, 0.2437, 0], ["Ba", "4b", 0.25, 0.2484, 0.4942], ["Ge", "2a", 0, 0.7837, 0.4587], ["Se", "2a", 0, 0.1672, 0.4966], ["Se", "2a", 0, 0.7482, 0.0749], ["Se", "4b", 0.244, 0.7489, 0.4927]], "relaxed_in": "r²SCAN+rVV10", "before_relaxation": {"source": "a calculated one from the Alexandria database", "space_group": "Pmn2_1", "cell": {"a": 12.981, "b": 6.623, "c": 6.621}, "sites": [["Ba", "2a", 0, 0.2437, 0], ["Ba", "4b", 0.25, 0.248, 0.4955], ["Ge", "2a", 0, 0.7892, 0.4535], ["Se", "2a", 0, 0.1725, 0.4941], ["Se", "2a", 0, 0.7508, 0.0699], ["Se", "4b", 0.2434, 0.7485, 0.4935]]}}, "notes_on_the_results": {"notes": ["Through its 6 Se, Ba1 shares edges with 8 Ba and 1 Ge, and corners with 4 Ba (Ba–Se–Ba 163°) and 4 Ge. Through its 6 Se, Ba2 shares edges with 8 Ba and 2 Ge, and corners with 6 Ba (Ba–Se–Ba 161 to 177°) and 2 Ge. Through its 4 Se, Ge shares edges with 5 Ba, and corners with 8 Ba.", "No moments survive from a start with parallel spins.", "The band gap is direct, at the zone-boundary point k = (0.5, 0.5, 0.5). Here k is in the reciprocal axes of the conventional cell."], "on_the_method": {"known_error": "On compounds with a large volume per atom in our tests, it missed measured formation enthalpies by 0.06 eV per atom and volumes by 1.7% on average. Its competing phases and elements may have used any of our builds. Put on one zero, their energies agreed within 0.13 meV per atom in nine of ten, but about one magnetic run in fifty ended in another state."}}, "run_times": {"relaxation_and_ground_state": ["The learned potential PET-MAD, first guess at the structure, which DFT may not use (16 atoms): 13 s on 4 vCPUs (AMD EPYC).", "r²SCAN+rVV10 single point, 2 runs (16 atoms): 35 s (18 k-points, spin-polarised) and 43 s (64 k-points) on 4 vCPUs (AMD EPYC).", "r²SCAN+rVV10 relaxation (16 atoms, 18 k-points, 6 steps): 24 s on 16 vCPUs (AMD EPYC).", "r²SCAN+rVV10 single point with band energies, 2 runs (16 atoms, 18 k-points): 17 s (bands at 25 k-points) and 20 s (bands at 48 k-points) on 16 vCPUs (AMD EPYC).", "Together these used 22 vCPU-minutes."]}}